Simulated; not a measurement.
{"formula": "CuOsF7", "space_group": "Imma", "property": "relaxed structure and formation energy", "method": {"name": "r²SCAN+U (U = 3 eV on Cu)", "program": "dft", "known_error": "On oxides, oxysalts and halides of mono- and divalent Cu in our tests, each left out of the fit of its elements' energies, it missed measured formation enthalpies by 0.02 eV per atom on average. Its competing phases and elements may have used any of our builds. Put on one zero, their energies agreed within 0.13 meV per atom in nine of ten, but about one magnetic run in fifty ended in another state."}, "notes": ["A learned potential took the relaxation's first steps, and DFT finished it. No distortion of lower symmetry was looked for, except any that an order of spins or orbitals brings, so the crystal may be unstable against one.", "The values with spin–orbit coupling rest on a further run, with no atom moved and the spins started along c. All the others leave it out.", "The hull is built from a list of measured and predicted phases of these elements, in the same method. Most of those were relaxed by a learned potential and then loosely by DFT, which in a few left the potential's cell as it was.", "The energies of the metals with a U, and of O₂, F₂ and Cl₂, each have a shift that is fitted to measured formation enthalpies.", "A label such as F1 counts that element's sites, in the structure's order.", "The formation energy is relative to Cu's fitted energy, hcp Os and F₂'s fitted energy.", "Our list of phases has no other structure of this formula, so none was compared.", "With spin–orbit coupling a gap in r²SCAN+U is usually too narrow, so it needn't be nearer the real one than the gap without.", "The magnetic orders were compared without spin–orbit coupling, which is strong on Os, and can change which is lowest.", "r²SCAN+U can choose the wrong magnetic order, or give one to a crystal that really has none."], "caution": "Some of these results are doubtful; see the notes after them.", "values": {"formation_energy_eV_per_atom": -1.959, "energy_above_hull_meV_per_atom": 4, "band_gap_eV": 1.7, "gap_is_direct": false, "least_direct_gap_eV": 1.74, "density_g_per_cm3": 4.71, "volume_Å3_per_atom": 15.16, "magnetic_order": "antiferromagnetic", "kind_of_order_is_decided_in_this_method": true, "net_moment_μB_per_formula_unit": 0.0, "formation_energy_with_spin_orbit_eV_per_atom": -1.961, "band_gap_with_spin_orbit_eV": 1.53, "dimensions_of_bonding": 3, "is_polar": false, "nearest_neighbours_Å": {"Cu–F": 1.85, "Os–F": 1.86}, "neighbours": {"Cu": "6 F (2 at 1.85 and 4 at 2.12 Å, the nearest two 180° apart) [CuF₆ octahedron, uneven bonds, angles 87 to 93°]", "Os": "6 F (2 at 1.86 and 4 at 1.90 Å) [OsF₆ octahedron]", "F1": "2 Cu at 1.85 Å (145° apart)", "F2": "1 Os at 1.86 Å", "F3": "1 Os at 1.90 Å and 1 Cu at 2.12 Å (Os–F–Cu 136°)"}, "shortest_distances_of_other_pairs_Å": {"Cu–Cu": 3.52, "Cu–Os": 3.73}, "lowest_mixture_of_other_formulas": [{"formula": "CuOs2F12", "space_group": "P-1", "share_of_atoms": 0.833, "formation_energy_eV_per_atom": -1.979, "structure_is_by_analogy": true}, {"formula": "CuF2", "space_group": "P2_1/c", "share_of_atoms": 0.167, "formation_energy_eV_per_atom": -1.878, "structure_is_from": "the Materials Project"}], "energy_above_that_mixture_meV_per_atom": 4}, "structure": {"cell": {"a": 7.041, "b": 11.169, "c": 6.938}, "sites": [["Cu", "4c", 0.25, 0.25, 0.25], ["Os", "4a", 0, 0, 0], ["F", "4e", 0, 0.25, 0.3301], ["F", "8h", 0, 0.0291, 0.7354], ["F", "16j", 0.1893, 0.1195, 0.0366]], "relaxed_in": "r²SCAN+U (U = 3 eV on Cu)", "before_relaxation": {"source": "a guess, made by putting other elements into another crystal's structure, and relaxing or resizing it with learned potentials", "space_group": "Imma", "cell": {"a": 7.075, "b": 11.091, "c": 6.592}, "sites": [["Cu", "4c", 0.25, 0.25, 0.25], ["Os", "4a", 0, 0, 0], ["F", "4e", 0, 0.25, 0.3304], ["F", "8h", 0, 0.0223, 0.7239], ["F", "16j", 0.1921, 0.1195, 0.0275]]}}, "notes_on_the_results": {"notes": ["Through its 6 F, Cu shares corners with 2 Cu (Cu–F–Cu 145°) and 4 Os. Through its 6 F, Os shares corners with 4 Cu.", "In rougher runs, whose k-points may differ, another magnetic order lies only 1.4 meV per Cu or Os atom above the one that is given, and has a gap in r²SCAN+U that is about 0.3 eV narrower.", "In its magnetic order, a distortion strains the crystal by up to 0.5% and shifts atoms by up to 0.02 Å, which is averaged out in the structure that is given. Before that averaging, Cu has 6 F (2 at 1.85, 2 at 2.10 and 2 at 2.14 Å).", "Occupations of the d shells' natural orbitals, out of 1 for each spin, with U = 3 eV on Cu: Cu, majority 1.00, 0.99 × 3, 0.98 and minority 1.00, 0.99 × 3, 0.19.", "The electrons with a U may settle in several states, and this is the lowest that a search found in this cell.", "The band gap is indirect, from the zone-boundary point k = (0.5, 0.5, 0) to the zone-boundary point k = (0.5, 0, 0.5). The least direct gap lies at Γ. Here k is in the reciprocal axes of the conventional cell.", "The crystal has moments on Os, which has no U, and in our tests on such compounds the gap in r²SCAN+U was typically a third of HSE06's."]}, "run_times": {"relaxation_and_ground_state": ["The learned potential PET-MAD, first guess at the structure, which DFT may not use (18 atoms): 16 s on 4 vCPUs (AMD EPYC).", "r²SCAN+U single point, 14 runs: from 9 s (18 atoms, 32 k-points, light settings) to 70 s (36 atoms, 16 k-points, spin-polarised, light settings) on 4 vCPUs (Intel Xeon), summing to 7.7 min.", "r²SCAN+U single point, 6 runs (spin-polarised): from 12 s (18 atoms, 32 k-points, light settings) to 34 s (36 atoms, 24 k-points, light settings) on 16 vCPUs, summing to 2.5 min.", "r²SCAN+U search for the lowest filling of the orbitals, 2 runs (18 atoms, 16 k-points, spin-polarised, light settings): 32 s to 2.0 min each on 4 vCPUs (Intel Xeon).", "r²SCAN+U relaxation, 3 runs (18 atoms, spin-polarised): from 13 s (32 k-points, 2 steps) to 87 s (144 k-points, 6 steps) on 16 vCPUs (Intel Xeon), summing to 2.1 min.", "r²SCAN+U single point with band energies, 3 runs (18 atoms, spin-polarised): from 14 s (3×3×3 k-mesh, bands at 18 k-points) to 77 s (144 k-points, bands at 156 k-points) on 16 vCPUs (Intel Xeon), summing to 2.4 min.", "r²SCAN+U+SOC single point with band energies, 2 runs (18 atoms, 3×3×3 k-mesh): 30 s (with a search for the band edges over many further k-points) and 40 s (bands at 18 k-points) on 16 vCPUs (Intel Xeon).", "Together these used 2.8 vCPU-hours."]}}